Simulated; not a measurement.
{"formula": "Cr5Os", "space_group": "P4/mmm", "property": "relaxed structure and formation energy", "method": {"name": "r²SCAN", "program": "dft", "known_error": "On magnetic metals in our tests, it missed measured formation enthalpies by 0.08 eV per atom and volumes by 2% on average. Its competing phases and elements may have used any of our builds. Put on one zero, their energies agreed within 0.13 meV per atom in nine of ten, but about one magnetic run in fifty ended in another state."}, "notes": ["A learned potential took the relaxation's first steps, and DFT finished it. No distortion of lower symmetry was looked for, except any that an order of spins or orbitals brings, so the crystal may be unstable against one.", "The values with spin–orbit coupling rest on a further run, with no atom moved and the spins started along c. All the others leave it out.", "The hull is built from a list of measured and predicted phases of these elements, in the same method. Most of those were relaxed by a learned potential and then loosely by DFT, which in a few left the potential's cell as it was.", "In our tests the cohesive energies of 22 transition metals missed by 0.4 eV per atom on average, and a compound carries its elements' errors in proportion.", "The states at the Fermi level are averaged over about 0.1 eV.", "A label such as Cr1 counts that element's sites, in the structure's order.", "The formation energy is relative to antiferromagnetic bcc Cr and hcp Os.", "Our list of phases has no other structure of this formula, so none was compared.", "r²SCAN puts the magnetic metals Cr, Fe and Co too low in energy beside many of their compounds, so one that has been made can seem unstable, most of all where that element is among its competing phases. In our tests, the formation energies of CoSb, Co₂P, Zr₂Co, HfCo₂, FeGe, FeSi and Cr₃Si lay about 0.1 to 0.2 eV per atom above measured ones, but those of Pt's alloys with Cr or Fe (CrPt₃, FePt, FePt₃ and Fe₃Pt) lay about as far below.", "r²SCAN can give a metal moments that are too large, or that the real one lacks, and can choose the wrong order."], "structure": {"cell": {"a": 2.924, "c": 9.032}, "sites": [["Cr", "1a", 0, 0, 0], ["Cr", "2g", 0, 0, 0.3226], ["Cr", "2h", 0.5, 0.5, 0.1635], ["Os", "1d", 0.5, 0.5, 0.5]], "relaxed_in": "r²SCAN", "before_relaxation": {"source": "a calculated one from the Alexandria database", "space_group": "P4/mmm", "cell": {"a": 2.871, "c": 8.832}, "sites": [["Cr", "1a", 0, 0, 0], ["Cr", "2g", 0, 0, 0.3155], ["Cr", "2h", 0.5, 0.5, 0.1612], ["Os", "1d", 0.5, 0.5, 0.5]]}}, "values": {"formation_energy_eV_per_atom": 0.089, "energy_above_hull_meV_per_atom": 89, "cohesive_energy_eV_per_atom": 4.17, "band_gap_eV": 0.0, "states_at_fermi_level_per_eV_per_atom": 0.5, "unenhanced_sommerfeld_coefficient_mJ_per_K2_per_mol_of_atoms": 1.19, "density_g_per_cm3": 9.68, "volume_Å3_per_atom": 12.87, "magnetic_order": "ferrimagnetic", "kind_of_order_is_decided_in_this_method": true, "net_moment_μB_per_formula_unit": 1.72, "formation_energy_with_spin_orbit_eV_per_atom": 0.087, "band_gap_with_spin_orbit_eV": 0.0, "states_at_fermi_level_with_spin_orbit_per_eV_per_atom": 0.54, "dimensions_of_bonding": 3, "is_polar": false, "nearest_neighbours_Å": {"Cr–Cr": 2.52, "Cr–Os": 2.62}, "neighbours": {"Cr1": "14 Cr (8 at 2.54, 2 at 2.91 and 4 at 2.92 Å)", "Cr2": "9 Cr (4 at 2.52, 1 at 2.91 and 4 at 2.92 Å) and 4 Os at 2.62 Å", "Cr3": "13 Cr (8 at 2.52 to 2.54 and 5 at 2.92 to 2.95 Å) and 1 Os at 3.04 Å", "Os": "10 Cr (8 at 2.62 and 2 at 3.04 Å) and 4 Os at 2.92 Å"}, "lowest_mixture_of_other_formulas": [{"formula": "Cr", "share_of_atoms": 0.833}, {"formula": "Os", "share_of_atoms": 0.167}], "energy_above_that_mixture_meV_per_atom": 89}, "notes_on_the_results": {"notes": ["The relaxed crystal is itself among the listed phases, one from Alexandria."]}, "run_times": {"relaxation_and_ground_state": ["The learned potential PET-OMat, first guess at the structure, which DFT may not use (6 atoms): 11 s on 4 vCPUs (AMD EPYC).", "r²SCAN single point, 6 runs (spin-polarised): from 22 s (6 atoms, 128 k-points) to 6.7 min (12 atoms, 216 k-points, light settings) on 4 vCPUs, summing to 13 min.", "r²SCAN relaxation, 2 runs (spin-polarised, 7 steps): 34 s (6 atoms, 486 k-points) and 43 s (12 atoms, 242 k-points) on 4 vCPUs (Intel Xeon).", "r²SCAN single point, 29 runs: from 5 s (6 atoms, 432 k-points, spin-polarised, light settings) to 76 s (12 atoms, 216 k-points, spin-polarised, light settings) on 4 vCPUs, summing to 11 min.", "r²SCAN single point (12 atoms, 200 k-points, spin-polarised, light settings): 17 s on 16 vCPUs (Intel Xeon Platinum 8124M).", "r²SCAN single point with band energies (6 atoms, 1,152 k-points, bands at 247 k-points, spin-polarised): 1.8 min on 4 vCPUs (AMD EPYC 7R43).", "r²SCAN single point with density of states (6 atoms, 288 k-points, 2,304-point k-mesh for the density of states, spin-polarised): 26 s on 4 vCPUs (Intel Xeon Platinum 8488C).", "r²SCAN+SOC single point with density of states (6 atoms, 288 k-points, 2,304-point k-mesh for the density of states): 59 s on 4 vCPUs (AMD EPYC).", "Together these used 2.0 vCPU-hours."]}}